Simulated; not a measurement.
{"formula": "FeCo4Zn", "space_group": "Cmmm", "property": "magnetic moments under pressure", "method": {"name": "r²SCAN, from cells of slightly less and more volume with the shape and atoms relaxed, at 0 K", "program": "dft", "known_error": "In our tests of r²SCAN on three strongly magnetic metals, the net moment's fall with pressure was within 12% of the measured one in two of them, but three times too small in YFe₂, and in 29 crystals whose d ln m/d ln V was 1 or more, another meta-GGA found no magnetic order in half, and typically differed by a factor of two in the rest."}, "notes": ["The remaining notes are on the crystal's structure and ground state.", "r²SCAN puts the magnetic metals Cr, Fe and Co too low in energy beside many of their compounds, so one that has been made can seem unstable, most of all where that element is among its competing phases.", "r²SCAN can give a metal moments that are too large, or that the real one lacks, and can choose the wrong order."], "caution": "The crystal's structure or ground state is in some doubt; see the notes after the results.", "values": {"log_moment_slope_with_log_volume": 0.46, "hydrostatic_bulk_modulus_GPa": 180}, "structure": {"cell": {"a": 3.987, "b": 8.603, "c": 3.984}, "sites": [["Fe", "2a", 0, 0, 0], ["Co", "4i", 0, 0.3286, 0], ["Co", "4j", 0, 0.175, 0.5], ["Zn", "2c", 0.5, 0, 0.5]], "relaxed_in": "r²SCAN", "starting_structure": "a calculated one from the Alexandria database"}, "ground_state": {"method": "r²SCAN", "program": "dft", "energy_above_hull_meV_per_atom": 41, "magnetic_order": "ferromagnetic"}, "notes_on_the_results": {"notes": ["With 2% less and more volume (steps of 0.02 in ln V), and the shape and atoms relaxed, in the same magnetic order, the pressure changes by +3.79 and −3.40 GPa, which is a bulk modulus of 180 GPa. Each 1% of volume changes a by 0.35%, b by 0.30% and c by 0.35%.", "The integral of the spin density's size, which is 1.92 μB per atom, changes by −0.91% when squeezed and by +0.93% when stretched, so d ln m/d ln V is 0.46. The net moment changes by −0.075 and +0.082 μB per formula unit.", "The remaining notes are on the crystal's structure and ground state.", "The crystal's relaxation moved far from the starting structure."]}, "run_times": {"this_property": ["r²SCAN relaxation in a fixed cell, 8 runs (6 atoms, 1,400 k-points, spin-polarised): from 12 s to 3.2 min (both of those: 3 steps) on 16 vCPUs, summing to 6.1 min."]}}